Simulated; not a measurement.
{"material": "amorphous SiO₂/largely crystalline HfO₂ with an oxide layer of 75% Ge and 25% Ba", "family": "dipole layers between amorphous silica and largely crystalline hafnia", "design": {"dopant": "Ba", "codopant": "Ge", "share": 75}, "added_cations_1e14_per_cm2": {"Ba": 1.81, "Ge": 5.44}, "method": "Learned potentials made this structure. NEP89 quenched the two films, and PET-MAD relaxed them, and then, with every mass set to 25 u, melted the middle of the stack at 5000 K, held it at 3200 K for 4.5 ps, cooled it to 1400 K in 9 ps and then to 100 K, and relaxed it. r²SCAN at 500 eV (PAW, Γ point, dipole correction) then relaxed it for up to 12 steps, towards 0.12 eV/Å. Atoms tagged 0 stayed where the potentials put them, and those tagged 2 moved as one body. The undoped stacks' and crystalline oxides' values were calculated beforehand in the DFT code, with the same PAW files. A threshold shift is the vacuum step of a blank, which is the same stack with a layer of HfO₂, less this stack's.", "check_against_measurements": "This method missed its check: for six elements, differences between mean shifts were 0.32 V off, where 0.25 was allowed and predicting no change gives 0.44. That supports a large change's direction, and not its size. The other quantities are unchecked. No measured shift was compared for Ba. No measured shift was compared for Ge.", "limits": "There is no silicon channel, gate metal or fixed charge, and the layer was put at the interface by hand. The potentials have no explicit long-range electrostatics. PET-MAD's energies favour large dipoles more than r²SCAN's do, so it probably exaggerates differences between layers. The slab's free faces can set its gap. The melt's height is fixed by an assumed volume for each oxide, which the added thickness mostly repeats.", "note": "This is one small glass. Its step scatters from glass to glass by 0.6 to 1.2 V, depending on the layer, so only the mean of many is a prediction. A state's shares are as the DFT code divides it among the atoms, and another division would give other shares.", "zero_of_the_shifts": "The blank only adds HfO₂ to HfO₂, which should shift nothing, yet its vacuum step lies 0.26 ± 0.05 V from that of the stack with no layer, for an unknown cause. So the zero of these shifts is unsure by about that much, and those from the blank were mostly more negative than the measured ones.", "threshold_shift_of_all_cells_V": {"mean": -0.513, "standard_error": 0.077, "cells": 126, "mean_from_the_stack_with_no_layer": -0.243}, "r2SCAN": {"vacuum_step_hafnia_less_silica_eV": -2.614, "slab_gap_eV": 3.284, "highest_filled_state_shares": {"O": 0.94, "Si": 0.01, "Hf": 0.0, "Ge": 0.03, "Ba": 0.03}, "lowest_empty_state_shares": {"O": 0.45, "Si": 0.0, "Hf": 0.41, "Ge": 0.14, "Ba": 0.0}, "threshold_shift_V": 0.988, "largest_force_left_eV_per_angstrom": 0.087, "dopants": {"Ba": {"effective_coordination_number": 5.91, "oxygen_bond_angstrom": 2.785, "share_of_its_oxygens_on_Si": 0.31, "share_of_its_oxygens_on_Hf": 0.62}, "Ge": {"effective_coordination_number": 4.05, "oxygen_bond_angstrom": 1.771, "share_of_its_oxygens_on_Si": 0.38, "share_of_its_oxygens_on_Hf": 0.54}}, "Si_O_Si_bridges": 43, "oxygens_on_one_Si": 10, "O_O_bonds": 0}, "structure_from_the_learned_potentials": {"cell_angstrom": [10.5, 10.5, 29.0], "elements": "O Si O O O O O O O O O O O Si Si Si O O Si Si O O O O Si Si O Si Si O Si O Si O O O O Si O Si Si O O O Si O O O O O Si O O O O O O O Si O Si O Si O O Si Si Si Si O O O O Hf O O O Hf O O O Hf O O Hf O O Hf Hf O O Hf O O O O Hf O O O O Hf Hf O Hf O Hf Hf O Hf O O O Hf O O Hf O O Hf O O O Hf Hf O Hf O O O O Hf Hf O O Hf O O O O O Hf O O O O O O Ge O Ge O O O O Ge Ba O O Ge Ba O Ge Ge O O", "tags": "1001100011101111001100100000111001101100011111010110100111100001110011001211212221112211222111111221212222212112122211212211211122122112211122211111111111111111111111", "positions_angstrom": [[6.249, 1.514, 12.119], [8.002, 7.991, 5.903], [7.133, 3.147, 7.274], [8.062, 6.408, 9.201], [1.546, 6.588, 10.567], [8.863, 3.274, 5.366], [6.727, 7.056, 5.516], [1.797, 2.548, 8.353], [1.448, 6.033, 13.193], [6.926, 6.81, 13.552], [3.03, 8.22, 13.525], [3.029, 1.208, 6.439], [10.262, 10.03, 11.766], [5.601, 1.241, 10.622], [9.896, 3.437, 11.733], [2.226, 7.038, 14.211], [7.755, 9.486, 5.241], [6.931, 1.698, 5.017], [4.199, 3.631, 11.324], [3.621, 9.304, 12.478], [6.109, 5.636, 7.649], [7.339, 0.576, 7.377], [10.362, 2.787, 10.326], [2.779, 5.827, 8.255], [5.842, 5.8, 6.062], [6.678, 1.872, 8.144], [9.803, 2.257, 7.822], [6.895, 0.259, 5.819], [4.707, 8.939, 9.273], [2.43, 9.522, 11.337], [0.582, 6.282, 11.814], [10.271, 7.116, 8.034], [10.006, 3.238, 6.503], [1.663, 1.432, 11.747], [5.747, 4.037, 11.675], [5.298, 10.439, 5.821], [6.064, 6.449, 10.668], [6.803, 3.052, 12.388], [10.113, 4.796, 6.949], [2.876, 5.554, 6.655], [8.895, 7.682, 8.692], [6.884, 1.78, 9.722], [10.163, 5.019, 11.544], [5.166, 10.225, 10.231], [9.299, 8.774, 11.421], [8.3, 3.232, 11.881], [8.03, 8.326, 7.488], [3.566, 4.959, 10.585], [1.516, 6.285, 6.07], [5.007, 8.566, 12.097], [1.16, 0.055, 11.092], [4.183, 9.732, 7.986], [4.354, 2.273, 10.406], [0.881, 2.665, 5.854], [4.234, 6.1, 5.931], [9.325, 8.714, 9.812], [1.089, 7.812, 15.085], [3.694, 7.738, 9.765], [2.946, 6.272, 9.8], [3.01, 3.944, 6.461], [10.464, 6.344, 6.61], [6.355, 4.455, 5.247], [4.367, 0.51, 7.024], [0.09, 2.982, 13.116], [0.777, 0.475, 9.545], [6.452, 6.55, 9.061], [2.219, 2.569, 6.773], [7.271, 3.165, 5.661], [0.414, 2.0, 9.034], [5.972, 8.079, 8.768], [9.401, 7.14, 5.604], [5.075, 1.674, 7.927], [8.844, 2.684, 18.184], [9.086, 10.089, 23.555], [10.414, 9.838, 16.139], [0.372, 7.194, 20.332], [5.585, 8.626, 22.162], [3.707, 2.987, 18.651], [2.086, 0.848, 21.975], [2.086, 3.374, 22.163], [7.336, 0.882, 23.931], [7.04, 3.373, 18.579], [7.711, 9.776, 16.979], [2.068, 1.783, 18.316], [7.335, 7.507, 22.451], [3.834, 6.133, 23.923], [7.686, 10.067, 19.889], [5.743, 0.748, 19.886], [2.086, 10.091, 23.556], [3.837, 8.941, 23.983], [9.084, 0.843, 21.972], [3.75, 8.461, 18.05], [7.997, 1.709, 15.558], [10.068, 0.488, 18.701], [5.128, 4.288, 19.347], [7.279, 7.42, 20.326], [0.327, 3.025, 18.517], [3.836, 0.883, 23.926], [2.086, 8.624, 22.164], [0.298, 9.857, 20.782], [5.586, 6.1, 21.97], [1.942, 6.061, 19.814], [3.836, 2.258, 22.456], [9.086, 3.369, 22.167], [5.586, 4.842, 23.552], [7.333, 3.693, 23.982], [3.834, 7.509, 22.453], [0.614, 3.324, 15.016], [7.335, 8.941, 23.978], [1.762, 0.505, 19.921], [3.852, 1.607, 20.281], [0.337, 3.69, 23.982], [7.141, 2.142, 20.314], [5.587, 10.092, 23.555], [9.087, 8.62, 22.164], [0.333, 6.131, 23.932], [7.18, 8.601, 18.442], [3.803, 6.99, 20.235], [9.089, 6.092, 21.971], [9.175, 0.682, 16.842], [2.08, 6.097, 21.973], [3.836, 3.692, 23.981], [0.394, 2.178, 20.366], [9.125, 6.287, 19.707], [0.335, 7.504, 22.457], [7.751, 8.78, 11.857], [5.676, 6.11, 19.842], [1.176, 4.698, 16.402], [0.336, 8.94, 23.983], [7.335, 6.134, 23.923], [3.809, 3.951, 16.866], [2.085, 4.841, 23.555], [7.334, 2.256, 22.457], [10.48, 4.969, 19.068], [7.534, 5.017, 19.578], [0.336, 2.255, 22.456], [5.586, 3.375, 22.161], [1.546, 0.086, 14.054], [5.606, 7.238, 18.13], [5.314, 9.668, 18.708], [5.588, 0.849, 21.974], [9.086, 4.84, 23.555], [0.334, 0.88, 23.927], [0.126, 2.176, 16.505], [2.688, 6.579, 17.882], [2.41, 2.405, 14.774], [5.511, 1.912, 18.196], [6.683, 3.363, 13.986], [7.839, 3.442, 15.34], [3.478, 3.106, 12.671], [2.571, 1.537, 13.226], [3.939, 0.296, 13.131], [10.057, 7.503, 12.138], [8.702, 7.33, 18.082], [2.627, 9.363, 19.294], [2.782, 5.323, 16.586], [8.852, 7.126, 15.123], [3.245, 6.188, 15.148], [2.302, 4.171, 19.403], [9.332, 0.105, 20.271], [5.02, 1.8, 15.356], [2.964, 9.364, 16.445], [1.482, 9.561, 15.432], [6.443, 7.524, 12.091], [9.241, 4.413, 15.1], [6.826, 3.981, 16.655]]}, "structure_after_r2SCAN": {"cell_angstrom": [10.5, 10.5, 29.0], "elements": "O Si O O O O O O O O O O O Si Si Si O O Si Si O O O O Si Si O Si Si O Si O Si O O O O Si O Si Si O O O Si O O O O O Si O O O O O O O Si O Si O Si O O Si Si Si Si O O O O Hf O O O Hf O O O Hf O O Hf O O Hf Hf O O Hf O O O O Hf O O O O Hf Hf O Hf O Hf Hf O Hf O O O Hf O O Hf O O Hf O O O Hf Hf O Hf O O O O Hf Hf O O Hf O O O O O Hf O O O O O O Ge O Ge O O O O Ge Ba O O Ge Ba O Ge Ge O O", "tags": "1001100011101111001100100000111001101100011111010110100111100001110011001211212221112211222111111221212222212112122211212211211122122112211122211111111111111111111111", "positions_angstrom": [[6.128, 1.532, 12.108], [8.002, 7.991, 5.903], [7.133, 3.147, 7.274], [8.039, 6.434, 9.234], [1.455, 6.614, 10.514], [8.863, 3.274, 5.366], [6.727, 7.056, 5.516], [1.797, 2.548, 8.353], [1.364, 6.056, 13.123], [6.74, 6.782, 13.525], [2.867, 8.289, 13.586], [3.029, 1.208, 6.439], [10.133, 10.048, 11.77], [5.511, 1.241, 10.602], [9.741, 3.461, 11.675], [2.01, 7.097, 14.181], [7.755, 9.486, 5.241], [6.931, 1.698, 5.017], [4.052, 3.604, 11.321], [3.486, 9.334, 12.511], [6.109, 5.636, 7.649], [7.339, 0.576, 7.377], [10.284, 2.797, 10.305], [2.779, 5.827, 8.255], [5.842, 5.8, 6.062], [6.678, 1.872, 8.144], [9.803, 2.257, 7.822], [6.895, 0.259, 5.819], [4.669, 8.932, 9.276], [2.308, 9.542, 11.36], [0.485, 6.294, 11.753], [10.271, 7.116, 8.034], [10.006, 3.238, 6.503], [1.503, 1.452, 11.753], [5.594, 4.042, 11.616], [5.298, 10.439, 5.821], [5.978, 6.447, 10.646], [6.656, 3.08, 12.341], [10.113, 4.796, 6.949], [2.876, 5.554, 6.655], [8.895, 7.682, 8.692], [6.82, 1.773, 9.73], [10.066, 5.03, 11.496], [5.106, 10.206, 10.257], [9.194, 8.779, 11.404], [8.14, 3.298, 11.804], [8.03, 8.326, 7.488], [3.413, 4.942, 10.613], [1.516, 6.285, 6.07], [4.878, 8.588, 12.165], [1.035, 0.063, 11.094], [4.183, 9.732, 7.986], [4.233, 2.244, 10.403], [0.881, 2.665, 5.854], [4.234, 6.1, 5.931], [9.28, 8.74, 9.801], [0.779, 7.837, 14.962], [3.644, 7.744, 9.784], [2.88, 6.279, 9.799], [3.01, 3.944, 6.461], [10.464, 6.344, 6.61], [6.355, 4.455, 5.247], [4.367, 0.51, 7.024], [-0.152, 2.989, 13.098], [0.71, 0.484, 9.542], [6.429, 6.556, 9.053], [2.219, 2.569, 6.773], [7.271, 3.165, 5.661], [0.396, 2.013, 9.028], [5.942, 8.082, 8.77], [9.401, 7.14, 5.604], [5.075, 1.674, 7.927], [8.324, 2.643, 18.194], [8.505, 10.1, 23.546], [9.973, 9.809, 16.018], [-0.199, 7.204, 20.33], [5.005, 8.636, 22.153], [3.167, 3.002, 18.652], [1.505, 0.859, 21.966], [1.506, 3.384, 22.155], [6.756, 0.893, 23.922], [6.522, 3.37, 18.567], [7.229, 9.822, 17.001], [1.524, 1.804, 18.346], [6.754, 7.518, 22.443], [3.253, 6.144, 23.914], [7.158, 10.099, 19.87], [5.19, 0.772, 19.878], [1.505, 10.101, 23.548], [3.256, 8.952, 23.974], [8.503, 0.854, 21.963], [3.229, 8.464, 18.094], [7.638, 1.715, 15.51], [9.589, 0.435, 18.66], [4.594, 4.288, 19.367], [6.722, 7.444, 20.312], [-0.207, 3.041, 18.504], [3.255, 0.894, 23.918], [1.505, 8.634, 22.155], [-0.274, 9.881, 20.802], [5.006, 6.11, 21.961], [1.376, 6.076, 19.797], [3.255, 2.269, 22.447], [8.505, 3.379, 22.158], [5.005, 4.853, 23.543], [6.752, 3.704, 23.973], [3.254, 7.52, 22.444], [0.277, 3.284, 15.01], [6.754, 8.952, 23.97], [1.205, 0.494, 19.911], [3.303, 1.632, 20.286], [-0.244, 3.701, 23.973], [6.596, 2.153, 20.312], [5.006, 10.102, 23.546], [8.507, 8.631, 22.155], [-0.248, 6.142, 23.923], [6.645, 8.627, 18.424], [3.244, 7.011, 20.231], [8.508, 6.103, 21.962], [8.75, 0.642, 16.788], [1.499, 6.108, 21.964], [3.256, 3.703, 23.972], [-0.23, 2.164, 20.352], [8.568, 6.304, 19.681], [-0.246, 7.514, 22.448], [7.643, 8.749, 11.836], [5.127, 6.116, 19.833], [0.778, 4.754, 16.303], [-0.244, 8.95, 23.974], [6.754, 6.145, 23.914], [3.365, 4.005, 16.909], [1.505, 4.852, 23.546], [6.754, 2.266, 22.448], [9.933, 5.003, 19.013], [6.985, 5.031, 19.553], [-0.245, 2.266, 22.447], [5.005, 3.386, 22.152], [1.259, 0.172, 14.086], [5.068, 7.243, 18.133], [4.784, 9.671, 18.741], [5.008, 0.86, 21.966], [8.505, 4.851, 23.546], [-0.247, 0.891, 23.918], [-0.306, 2.183, 16.52], [2.163, 6.594, 17.893], [2.119, 2.474, 14.771], [4.981, 1.928, 18.196], [6.467, 3.434, 13.923], [7.519, 3.458, 15.337], [3.362, 3.072, 12.694], [2.356, 1.564, 13.248], [3.728, 0.32, 13.209], [9.96, 7.506, 12.095], [8.162, 7.348, 18.066], [2.082, 9.359, 19.338], [2.366, 5.379, 16.572], [8.581, 7.155, 15.123], [2.964, 6.286, 15.222], [1.746, 4.187, 19.4], [8.797, 0.171, 20.24], [4.715, 1.965, 15.303], [2.475, 9.368, 16.507], [1.094, 9.577, 15.384], [6.307, 7.525, 12.066], [8.927, 4.414, 15.135], [6.415, 3.932, 16.618]]}, "run_times": ["melt and quench of 2 cells with the learned potential PET-MAD, 64 runs (166 atoms): 2,185 to 6,612 s each on 4 vCPUs (AMD EPYC, Intel Xeon).", "r²SCAN relaxation, 128 runs (166 atoms): 106 to 1,053 s each on 16 vCPUs (AMD EPYC, Intel Xeon).", "HSE06 single point, 4 runs (166 atoms): 388 to 528 s each on 16 vCPUs (AMD EPYC)."]}